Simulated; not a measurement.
{"material": "amorphous SiO₂/largely crystalline HfO₂ with an oxide layer of 50% Hg and 50% Zr", "family": "dipole layers between amorphous silica and largely crystalline hafnia", "design": {"dopant": "Zr", "codopant": "Hg", "share": 50}, "added_cations_1e14_per_cm2": {"Hg": 3.63, "Zr": 3.63}, "method": "Learned potentials made this structure. NEP89 quenched the two films, and PET-MAD relaxed them, and then, with every mass set to 25 u, melted the middle of the stack at 5000 K, held it at 3200 K for 4.5 ps, cooled it to 1400 K in 9 ps and then to 100 K, and relaxed it. r²SCAN at 500 eV (PAW, Γ point, dipole correction) then relaxed it for up to 12 steps, towards 0.12 eV/Å. Atoms tagged 0 stayed where the potentials put them, and those tagged 2 moved as one body. The undoped stacks' and crystalline oxides' values were calculated beforehand in the DFT code, with the same PAW files. A threshold shift is the vacuum step of a blank, which is the same stack with a layer of HfO₂, less this stack's.", "check_against_measurements": "This method missed its check: for six elements, differences between mean shifts were 0.32 V off, where 0.25 was allowed and predicting no change gives 0.44. That supports a large change's direction, and not its size. The other quantities are unchecked. No measured shift was compared for Hg. No measured shift was compared for Zr.", "limits": "There is no silicon channel, gate metal or fixed charge, and the layer was put at the interface by hand. The potentials have no explicit long-range electrostatics. PET-MAD's energies favour large dipoles more than r²SCAN's do, so it probably exaggerates differences between layers. The slab's free faces can set its gap. The melt's height is fixed by an assumed volume for each oxide, which the added thickness mostly repeats.", "note": "This is one small glass. Its step scatters from glass to glass by 0.6 to 1.2 V, depending on the layer, so only the mean of many is a prediction. A state's shares are as the DFT code divides it among the atoms, and another division would give other shares.", "zero_of_the_shifts": "The blank only adds HfO₂ to HfO₂, which should shift nothing, yet its vacuum step lies 0.26 ± 0.05 V from that of the stack with no layer, for an unknown cause. So the zero of these shifts is unsure by about that much, and those from the blank were mostly more negative than the measured ones.", "r2SCAN": {"vacuum_step_hafnia_less_silica_eV": -1.535, "slab_gap_eV": 2.271, "highest_filled_state_shares": {"O": 0.94, "Si": 0.02, "Hf": 0.02, "Zr": 0.0, "Hg": 0.01}, "lowest_empty_state_shares": {"O": 0.5, "Si": 0.01, "Hf": 0.04, "Zr": 0.04, "Hg": 0.41}, "threshold_shift_V": 0.269, "largest_force_left_eV_per_angstrom": 0.115, "dopants": {"Hg": {"effective_coordination_number": 3.43, "oxygen_bond_angstrom": 2.179, "share_of_its_oxygens_on_Si": 0.36, "share_of_its_oxygens_on_Hf": 0.64}, "Zr": {"effective_coordination_number": 5.04, "oxygen_bond_angstrom": 2.06, "share_of_its_oxygens_on_Si": 0.16, "share_of_its_oxygens_on_Hf": 0.89}}, "Si_O_Si_bridges": 42, "oxygens_on_one_Si": 12, "O_O_bonds": 0}, "structure_from_the_learned_potentials": {"cell_angstrom": [10.5, 10.5, 29.0], "elements": "O O Si O O O O O O Si Si O Si Si Si O O O Si O O O Si O O O Si Si O O Si O O O Si O Si O O Si O O O O O Si O Si O Si Si O O Si Si Si O O O O O Si O O O O Si Si O O O O Hf O O Hf Hf O O Hf O O O Hf O O O O O O O O O Hf O O O Hf Hf O O Hf O Hf O O Hf O Hf O Hf O O O Hf O Hf Hf O O O O O Hf Hf O Hf Hf Hf Hf O O O O O O Hf O O O O Hf O O Zr O O O O O Hg Zr O O Hg Hg O O O Zr O Hg Zr O", "tags": "01111011100000101111101111100001011011100010001001100011011011101101010121122121111122211211222211222111122221212111122222112112111111221122222211111111111111111111", "positions_angstrom": [[4.499, 5.243, 8.018], [2.039, 2.347, 9.522], [5.016, 4.185, 12.025], [8.283, 2.71, 14.306], [3.573, 8.528, 12.246], [5.368, 9.921, 7.848], [9.453, 2.48, 11.977], [8.953, 0.758, 9.887], [10.24, 7.579, 9.434], [0.792, 3.009, 8.668], [7.914, 2.068, 6.394], [8.447, 5.785, 8.527], [2.76, 0.124, 5.654], [0.438, 2.083, 5.883], [8.992, 6.625, 9.817], [2.792, 8.955, 5.24], [9.351, 5.71, 11.16], [7.802, 7.589, 10.413], [10.225, 5.744, 12.508], [10.053, 4.476, 13.498], [6.61, 6.947, 12.715], [0.823, 3.657, 5.499], [4.369, 8.595, 10.811], [5.816, 0.976, 9.841], [7.138, 0.828, 12.176], [7.497, 2.812, 10.425], [1.887, 1.999, 11.108], [3.788, 9.513, 8.041], [1.086, 4.467, 7.949], [6.609, 2.054, 5.389], [2.963, 7.455, 6.071], [4.563, 7.202, 9.997], [4.731, 3.863, 5.764], [2.908, 1.534, 12.278], [4.314, 5.66, 9.587], [4.02, 1.155, 5.235], [2.257, 4.881, 11.541], [9.873, 6.926, 13.641], [5.888, 9.022, 11.327], [8.201, 5.135, 7.07], [9.337, 1.757, 5.641], [6.716, 5.608, 6.501], [0.505, 7.369, 17.754], [8.079, 3.522, 7.098], [2.84, 0.066, 7.273], [6.01, 0.874, 8.263], [5.338, 4.858, 10.581], [5.057, 2.26, 5.921], [9.622, 5.495, 6.3], [9.024, 2.241, 10.459], [6.427, 1.784, 11.099], [3.342, 8.028, 7.548], [1.396, 0.926, 5.193], [5.08, 5.308, 6.488], [9.469, 8.531, 13.911], [9.646, 2.869, 13.497], [7.493, 1.018, 7.584], [0.826, 0.788, 11.363], [1.285, 6.017, 12.168], [1.676, 6.366, 6.088], [2.802, 5.279, 10.069], [6.291, 6.085, 14.023], [9.952, 3.182, 9.516], [4.261, 6.503, 5.69], [3.626, 9.535, 9.697], [0.355, 2.001, 14.135], [0.707, 5.04, 6.437], [7.169, 8.137, 11.787], [0.707, 1.94, 7.465], [1.407, 3.525, 11.579], [5.08, 1.998, 7.534], [5.264, 2.623, 11.845], [9.0, 4.724, 22.268], [6.991, 2.756, 19.5], [5.352, 2.073, 15.048], [3.749, 2.137, 23.373], [7.249, 2.138, 23.375], [0.232, 9.442, 13.596], [5.498, 6.086, 23.748], [3.749, 0.983, 19.484], [1.595, 2.035, 19.245], [3.674, 7.517, 17.733], [2.052, 10.103, 20.064], [6.748, 3.541, 15.23], [0.245, 8.86, 21.992], [9.002, 3.282, 23.797], [3.748, 8.86, 21.989], [2.583, 7.448, 15.243], [2.023, 5.0, 16.402], [3.753, 6.138, 21.79], [8.852, 7.414, 19.067], [1.933, 4.942, 20.049], [7.243, 8.859, 21.99], [8.993, 9.972, 22.275], [7.247, 6.14, 21.79], [8.994, 0.838, 23.747], [0.27, 9.949, 18.021], [3.764, 5.983, 16.311], [5.496, 9.976, 22.278], [7.253, 3.61, 21.981], [1.998, 3.279, 23.791], [0.216, 0.717, 19.678], [9.254, 1.835, 18.9], [5.534, 3.656, 18.307], [9.002, 5.008, 20.158], [0.249, 6.14, 21.788], [5.501, 4.726, 22.266], [5.498, 0.841, 23.754], [0.246, 7.383, 23.378], [8.952, 10.185, 20.22], [3.747, 7.384, 23.378], [5.537, 7.572, 19.564], [8.993, 8.528, 23.802], [5.452, 5.021, 20.16], [8.652, 3.694, 18.499], [5.236, 1.497, 17.866], [0.27, 6.105, 19.522], [0.247, 2.137, 23.372], [1.997, 6.084, 23.744], [3.751, 3.608, 21.98], [1.997, 0.837, 23.745], [0.245, 0.889, 21.788], [5.484, 10.491, 20.098], [7.319, 0.774, 19.552], [7.244, 7.384, 23.379], [7.142, 5.174, 18.252], [1.4, 0.565, 13.33], [1.997, 9.971, 22.273], [4.046, 1.093, 16.169], [3.849, 6.388, 19.712], [5.208, 9.669, 15.396], [3.372, 10.242, 17.797], [3.893, 2.936, 19.349], [7.584, 9.864, 17.953], [3.755, 0.889, 21.79], [1.997, 8.527, 23.8], [2.145, 3.682, 18.219], [5.17, 4.474, 16.328], [7.244, 0.89, 21.791], [0.249, 3.609, 21.978], [5.494, 8.531, 23.807], [2.001, 4.723, 22.266], [8.997, 6.086, 23.746], [5.5, 3.284, 23.793], [3.745, 8.62, 14.26], [3.786, 5.064, 18.202], [2.02, 7.437, 19.848], [2.85, 10.446, 14.69], [8.273, 8.826, 12.81], [7.485, 3.088, 16.982], [9.852, 9.528, 9.732], [2.013, 8.737, 18.341], [9.093, 8.547, 15.511], [7.403, 5.561, 15.025], [6.268, 0.192, 13.854], [0.53, 6.022, 15.392], [5.897, 4.608, 13.344], [0.085, 4.485, 18.212], [2.778, 2.423, 16.785], [7.179, 6.426, 19.746], [5.017, 6.829, 14.749], [5.555, 9.017, 17.705], [9.246, 8.722, 17.549], [3.551, 4.693, 12.5]]}, "structure_after_r2SCAN": {"cell_angstrom": [10.5, 10.5, 29.0], "elements": "O O Si O O O O O O Si Si O Si Si Si O O O Si O O O Si O O O Si Si O O Si O O O Si O Si O O Si O O O O O Si O Si O Si Si O O Si Si Si O O O O O Si O O O O Si Si O O O O Hf O O Hf Hf O O Hf O O O Hf O O O O O O O O O Hf O O O Hf Hf O O Hf O Hf O O Hf O Hf O Hf O O O Hf O Hf Hf O O O O O Hf Hf O Hf Hf Hf Hf O O O O O O Hf O O O O Hf O O Zr O O O O O Hg Zr O O Hg Hg O O O Zr O Hg Zr O", "tags": "01111011100000101111101111100001011011100010001001100011011011101101010121122121111122211211222211222111122221212111122222112112111111221122222211111111111111111111", "positions_angstrom": [[4.499, 5.243, 8.018], [2.064, 2.39, 9.506], [4.958, 4.255, 11.944], [8.245, 2.793, 14.314], [3.451, 8.503, 12.132], [5.368, 9.921, 7.848], [9.393, 2.588, 11.976], [8.823, 0.789, 9.955], [10.165, 7.634, 9.484], [0.792, 3.009, 8.668], [7.914, 2.068, 6.394], [8.447, 5.785, 8.527], [2.76, 0.124, 5.654], [0.438, 2.083, 5.883], [8.925, 6.652, 9.806], [2.792, 8.955, 5.24], [9.273, 5.721, 11.127], [7.663, 7.559, 10.328], [10.159, 5.804, 12.464], [10.008, 4.564, 13.499], [6.589, 7.063, 12.734], [0.823, 3.657, 5.499], [4.295, 8.626, 10.749], [5.815, 0.983, 9.838], [7.053, 0.97, 12.231], [7.446, 2.88, 10.419], [1.863, 2.038, 11.083], [3.788, 9.513, 8.041], [1.086, 4.467, 7.949], [6.609, 2.054, 5.389], [2.963, 7.455, 6.071], [4.54, 7.269, 9.905], [4.731, 3.863, 5.764], [2.853, 1.505, 12.242], [4.28, 5.721, 9.548], [4.02, 1.155, 5.235], [2.209, 4.946, 11.509], [9.734, 7.015, 13.504], [5.797, 9.075, 11.272], [8.201, 5.135, 7.07], [9.337, 1.757, 5.641], [6.716, 5.608, 6.501], [0.191, 7.34, 17.439], [8.079, 3.522, 7.098], [2.84, 0.066, 7.273], [6.01, 0.874, 8.263], [5.323, 4.96, 10.543], [5.057, 2.26, 5.921], [9.622, 5.495, 6.3], [8.971, 2.29, 10.468], [6.369, 1.851, 11.078], [3.342, 8.028, 7.548], [1.396, 0.926, 5.193], [5.08, 5.308, 6.488], [9.332, 8.607, 13.737], [9.597, 2.96, 13.498], [7.493, 1.018, 7.584], [0.727, 0.888, 11.3], [1.214, 6.069, 12.112], [1.676, 6.366, 6.088], [2.773, 5.349, 10.045], [6.208, 6.143, 13.982], [9.942, 3.16, 9.503], [4.261, 6.503, 5.69], [3.559, 9.596, 9.672], [0.3, 2.069, 14.114], [0.707, 5.04, 6.437], [7.081, 8.182, 11.689], [0.707, 1.94, 7.465], [1.401, 3.568, 11.557], [5.08, 1.998, 7.534], [5.144, 2.692, 11.73], [8.67, 4.727, 21.977], [6.704, 2.778, 19.296], [5.203, 2.02, 14.837], [3.419, 2.14, 23.083], [6.919, 2.141, 23.085], [0.122, 9.501, 13.509], [5.168, 6.089, 23.458], [3.434, 0.951, 19.234], [1.276, 1.998, 18.928], [3.299, 7.429, 17.47], [1.737, 10.088, 19.79], [6.549, 3.508, 15.041], [-0.085, 8.863, 21.701], [8.672, 3.285, 23.507], [3.418, 8.862, 21.698], [2.341, 7.345, 14.964], [1.769, 4.869, 16.114], [3.423, 6.141, 21.499], [8.55, 7.405, 18.799], [1.629, 4.933, 19.748], [6.913, 8.861, 21.7], [8.663, 9.975, 21.984], [6.917, 6.143, 21.499], [8.664, 0.841, 23.457], [-0.02, 9.932, 17.749], [3.473, 5.876, 16.04], [5.166, 9.979, 21.987], [6.923, 3.612, 21.691], [1.668, 3.282, 23.5], [-0.106, 0.7, 19.388], [8.943, 1.825, 18.626], [5.249, 3.62, 18.062], [8.685, 5.004, 19.88], [-0.081, 6.143, 21.498], [5.171, 4.729, 21.976], [5.168, 0.844, 23.464], [-0.084, 7.386, 23.087], [8.617, 10.171, 19.916], [3.417, 7.387, 23.087], [5.21, 7.539, 19.247], [8.663, 8.531, 23.512], [5.137, 5.021, 19.885], [8.357, 3.68, 18.252], [5.029, 1.439, 17.692], [-0.051, 6.099, 19.234], [-0.083, 2.139, 23.081], [1.667, 6.087, 23.454], [3.421, 3.611, 21.689], [1.667, 0.84, 23.454], [-0.085, 0.892, 21.498], [5.165, 10.442, 19.844], [6.965, 0.793, 19.246], [6.914, 7.386, 23.088], [6.84, 5.155, 17.981], [1.274, 0.614, 13.268], [1.667, 9.974, 21.982], [3.884, 1.056, 15.958], [3.504, 6.344, 19.413], [5.054, 9.595, 15.262], [3.121, 10.189, 17.552], [3.586, 2.898, 19.1], [7.268, 9.901, 17.652], [3.425, 0.892, 21.5], [1.667, 8.53, 23.51], [1.864, 3.64, 17.923], [4.922, 4.412, 16.07], [6.914, 0.892, 21.501], [-0.081, 3.612, 21.687], [5.164, 8.534, 23.516], [1.671, 4.726, 21.976], [8.667, 6.089, 23.456], [5.17, 3.287, 23.502], [3.567, 8.556, 14.126], [3.515, 5.003, 17.93], [1.675, 7.429, 19.562], [2.697, 10.394, 14.578], [8.234, 8.951, 12.566], [7.14, 3.004, 16.818], [9.736, 9.573, 9.766], [1.719, 8.736, 18.059], [8.804, 8.64, 15.283], [7.263, 5.585, 15.02], [6.139, 0.094, 13.764], [0.155, 6.11, 15.445], [5.884, 4.676, 13.221], [-0.224, 4.499, 17.918], [2.619, 2.369, 16.56], [6.868, 6.41, 19.456], [4.853, 6.813, 14.623], [5.271, 8.904, 17.464], [8.901, 8.777, 17.318], [3.513, 4.776, 12.467]]}, "run_times": ["melt and quench of 2 cells with the learned potential PET-MAD, 64 runs (164 atoms): 2,432 to 6,068 s each on 4 vCPUs (AMD EPYC, Intel Xeon).", "r²SCAN relaxation, 117 runs (164 atoms): 139 to 2,108 s each on 16 vCPUs (AMD EPYC, Intel Xeon).", "HSE06 single point, 2 runs (164 atoms): 415 to 482 s each on 16 vCPUs (AMD EPYC)."]}